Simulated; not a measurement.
{"formula": "La4ScMg5", "space_group": "P4/mmm", "property": "orbital make-up of the electronic states", "method": {"name": "r²SCAN, with Löwdin's projections of the states", "program": "our DFT code", "known_error": "In our tests on 61 crystals, our DFT code and VASP agreed within 0.05 eV on a centre and 1 point on a share nine times in ten, but another choice of orbitals often changes a share by 10 to 60% of itself, and typically moves a centre by 0.1 eV, or by 0.3 for an early metal's d and 0.7 for a metal's p."}, "notes": ["Our DFT code projects the states on free atoms' orbitals, made orthogonal by Löwdin's method, and our own script averages over energy, so counts and shares are approximate.", "A shell's centre is the mean energy of the middle 80% of its filled states, over all its element's atoms, and its marks are the means around their 10% and 90% points. Its count includes its share of the bonds, so a formally empty shell has one too.", "Energies are from the Fermi level, and states are counted down to −12 eV, or −17 for La 5d and Sc 3d. A shell may have gaps between its marks, so its centre is a mean and needn't be a level. Weight in a distant band can pull a mark far out, and the centre too.", "Densities of states are of both spins, and are converged to about 5%, except beside narrow peaks and in dips. Those at the Fermi level are averaged over about 0.1 eV, so beside a steep edge they take in its tail.", "The rest of the states lies in shells that aren't named, such as most elements' outer s, or in no orbital, as between the atoms. Most metals' empty p shells aren't projected on, so their neighbours' counts and shares take in part of that weight.", "The d shells of La and Sc are wide enough to take in part of the neighbours' states, so their weight in the filled states and at the Fermi level can be too high.", "The f shell of La is empty in the free atom, so its count is mixed in from other states, and its weight in the filled states and at the Fermi level depends much on the projection."], "caution": "The crystal's structure or ground state is in some doubt; see the notes after the results.", "values": {"filled_shells": {"La 5d": {"electrons_per_atom": 2.8, "centre_eV": -1.11, "lower_mark_eV": -2.7, "upper_mark_eV": -0.2}, "La 4f": {"electrons_per_atom": 0.1, "centre_eV": -0.63, "lower_mark_eV": -1.8, "upper_mark_eV": -0.1}, "Sc 3d": {"electrons_per_atom": 2.0, "centre_eV": -0.89, "lower_mark_eV": -2.5, "upper_mark_eV": -0.2}}, "states_at_the_fermi_level_per_eV_per_atom": 0.8, "mean_states_per_eV_per_atom_in_ranges_from_the_fermi_level": {"−1.5 to 0 eV": 0.91, "−0.3 to 0 eV": 0.92, "0 to 0.3 eV": 1.08, "0 to 1.5 eV": 1.11}, "shares_at_the_fermi_level_percent": {"La 5d": 59, "Sc 3d": 15, "La 4f": 5, "the rest": 21}, "states_at_the_fermi_level_per_eV_per_atom_of_its_element": {"La 5d": 1.18, "La 4f": 0.1, "Sc 3d": 1.21}}, "structure": {"cell": {"a": 3.878, "c": 19.805}, "sites": [["La", "2g", 0, 0, 0.1884], ["La", "2g", 0, 0, 0.395], ["Sc", "1a", 0, 0, 0], ["Mg", "1d", 0.5, 0.5, 0.5], ["Mg", "2h", 0.5, 0.5, 0.0817], ["Mg", "2h", 0.5, 0.5, 0.292]], "relaxed_in": "r²SCAN", "starting_structure": "a calculated one from the Alexandria database"}, "ground_state": {"method": "r²SCAN", "program": "our DFT code", "energy_above_hull_meV_per_atom": 28, "magnetic_order": "antiferromagnetic", "kind_of_order_is_decided_in_this_method": false}, "notes_on_the_results": {"notes": ["Within 1.5 eV of the Fermi level the density of states, per eV and atom and averaged over about 0.1 eV, is highest (1.68) at the upper end of that range. Within 1.5 eV of the Fermi level it is lowest (0.40) at the lower end of that range.", "The remaining notes are on the crystal's structure and ground state.", "The magnetic order is undecided, since the lowest states are too close to rank with confidence. Only some starts reach its moments, and DFT often gives such a metal moments that the real one lacks, so this one's may not be real."]}, "run_times": {"this_property": ["Our DFT code, r²SCAN single point with density of states (20 atoms, 243 k-points, 867-point k-mesh for the density of states, spin-polarised): 1.9 min on 16 vCPUs (AMD EPYC)."]}}